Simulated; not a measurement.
{"formula": "CuTiF6", "space_group": "P-1", "property": "electronic permittivity and Born charges", "method": {"name": "HSE06 perturbation theory, with the ions held, on the structure from r²SCAN, in its magnetic order", "program": "dft", "known_error": "In our tests of HSE06 on 15 magnetic insulators, beside four in which it gave no value or didn't finish, the electronic permittivity was typically 6% from the measured one, and no crystal's mean error was much over 10%, except in two compounds of Eu, whose values were 20 and 51% too high."}, "notes": ["The indices and the reflectance, at normal incidence, hold well below the gap and above the vibrations, and the polarisability is by Clausius and Mossotti's relation. A single permittivity is a mean over directions, and the single index and the reflectance follow from the mean electronic permittivity. The principal indices are listed lowest first, and the birefringence is their spread.", "Tensors have x along a and y in the plane of a and b, and a Born tensor is that of the atom at its site's listed position, with a row for each direction of the field. An element's sites are numbered in the structure's order.", "The structure's stability wasn't tested in HSE06.", "The remaining notes are on the crystal's structure and ground state.", "r²SCAN can choose the wrong magnetic order, or give one to a crystal that really has none."], "caution": "Some of these results are doubtful; see the notes after them.", "structure": {"cell": {"a": 4.99, "b": 5.098, "c": 5.292, "alpha": 62.46, "beta": 89.75, "gamma": 61.79}, "sites": [["Cu", "1a", 0, 0, 0], ["Ti", "1f", 0.5, 0, 0.5], ["F", "2i", 0.1445, 0.1122, 0.2495], ["F", "2i", 0.2476, 0.1194, 0.7429], ["F", "2i", 0.3985, 0.4529, 0.2724]], "relaxed_in": "r²SCAN", "starting_structure": "a calculated one from the Materials Project"}, "values": {"electronic_permittivity": 2.48, "refractive_index": 1.58, "principal_refractive_indices": [1.555, 1.58, 1.591], "birefringence": 0.036, "reflectance_below_the_gap": 0.05, "electronic_polarisability_Å3_per_formula_unit": 7.99, "electronic_permittivity_tensor": [[2.48, 0.04, -0.02], [0.04, 2.45, 0.01], [-0.02, 0.01, 2.52]], "born_charges_e": [{"site": "Cu", "mean": 2.49, "tensor": [[2.53, 0.39, -0.04], [-0.27, 2.3, 0.17], [-0.05, 0.16, 2.65]]}, {"site": "Ti", "mean": 4.84, "tensor": [[4.81, -0.35, -0.06], [0.47, 4.79, -0.01], [0, -0.01, 4.9]]}, {"site": "F1", "mean": -1.22, "tensor": [[-1.6, -0.33, -0.83], [-0.37, -0.78, -0.35], [-0.84, -0.32, -1.29]]}, {"site": "F2", "mean": -1.22, "tensor": [[-1.33, 0.53, 0.71], [0.51, -1.05, -0.53], [0.69, -0.55, -1.28]]}, {"site": "F3", "mean": -1.22, "tensor": [[-0.75, -0.22, 0.17], [-0.25, -1.72, 0.8], [0.17, 0.79, -1.2]]}]}, "ground_state": {"method": "r²SCAN", "program": "dft", "energy_above_hull_meV_per_atom": 0, "magnetic_order": "antiferromagnetic"}, "notes_on_the_results": {"notes": ["Where the gap without exact exchange is narrow or closed, as it is here, HSE06's electronic permittivity can be far off.", "The remaining notes are on the crystal's structure and ground state.", "Learned potentials relaxed some other structures of this formula and put them higher, and DFT didn't calculate them, so one may still be lower.", "Without a U, the gap in r²SCAN of a compound with moments on an open d shell can be several times too narrow."]}, "run_times": {"this_property": ["HSE06 single point (16 atoms, 48 k-points, spin-polarised): 50 s on 16 vCPUs (AMD EPYC).", "HSE06 DFPT permittivity and Born charges with their ground state (16 atoms, 48 k-points, further k-points of its own for the field's response, spin-polarised): 6.0 min on 32 vCPUs (AMD EPYC).", "Together these used 3.4 vCPU-hours."]}}